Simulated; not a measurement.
{"formula": "K2TlTeS", "space_group": "P2_1/m", "property": "Bader charges", "method": {"name": "r²SCAN+rVV10, with Bader's analysis of the density", "program": "our DFT code", "known_error": "In our tests on over 100 crystals, our DFT code's and VASP's mean charges of an element differed by 0.01 e in the median, and by about 0.3 e at most, in perchlorates, where our DFT code's match a calculation with all the electrons."}, "notes": ["A Bader charge is not an oxidation state: in a salt it's usually smaller, and in an alloy it also counts how the atoms share the space.", "Our own script averages the atoms' charges, and gives any maximum of the density on a bond between two like atoms of a non-metal or metalloid to those atoms.", "Electrons between the atoms, as in an electride, count as an atom's unless the density has a maximum there.", "The values leave out spin–orbit coupling."], "values": {"mean_charges_e": {"K": 0.81, "Tl": 0.36, "Te": -0.75, "S": -1.22}, "mean_basin_volumes_Å3": {"K": 22.6, "Tl": 29.5, "Te": 50.5, "S": 40.1}}, "structure": {"cell": {"a": 7.875, "b": 5.497, "c": 7.641, "beta": 91.72}, "sites": [["K", "2e", 0.0037, 0.25, 0.2058], ["K", "2e", 0.4552, 0.25, 0.1396], ["Tl", "2e", 0.6778, 0.25, 0.5561], ["Te", "2e", 0.2765, 0.25, 0.5973], ["S", "2e", 0.7615, 0.25, 0.8833]], "relaxed_in": "r²SCAN+rVV10", "starting_structure": "a calculated one from the Alexandria database"}, "ground_state": {"method": "r²SCAN+rVV10", "program": "our DFT code", "energy_above_hull_meV_per_atom": 28, "magnetic_order": "none"}, "run_times": {"this_property": ["Our DFT code, r²SCAN+rVV10 single point with Bader charges (10 atoms, 280 k-points): 26 s on 16 vCPUs (Intel Xeon)."]}}